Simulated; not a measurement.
{"formula": "CaICl", "space_group": "C2/m", "property": "band gap under pressure", "method": {"name": "r²SCAN+rVV10, from cells of slightly less and more volume with the shape and atoms relaxed, at 0 K", "program": "dft", "known_error": "In our tests of r²SCAN on nine mostly stiff crystals without moments, the gap's dE/d ln V was on average 1.0 eV from the measured one and its dE/dP 7 meV per GPa, though a soft crystal's error per GPa can be many times that."}, "notes": ["Its molecules, chains or layers are only weakly bound to one another, so the modulus, and any slope per GPa, is rough.", "The slopes leave out spin–orbit coupling, which can change them.", "The remaining notes are on the crystal's structure and ground state.", "The gap of a halide in r²SCAN+rVV10 is typically 25 to 35% too narrow, by our tests.", "With spin–orbit coupling a gap in r²SCAN+rVV10 is usually too narrow, so it needn't be nearer the real one than the gap without."], "values": {"gap_slope_with_pressure_meV_per_GPa": -106, "gap_slope_with_log_volume_eV": 1.52, "least_direct_gap_slope_with_log_volume_eV": 1.28, "hydrostatic_bulk_modulus_GPa": 14.4}, "structure": {"cell": {"a": 13.875, "b": 4.314, "c": 7.322, "beta": 110.64}, "sites": [["Ca", "4i", 0.2473, 0, 0.2606], ["I", "4i", 0.1083, 0, 0.8204], ["Cl", "4i", 0.3514, 0, 0.6546]], "relaxed_in": "r²SCAN+rVV10", "starting_structure": "a calculated one from the Alexandria database"}, "ground_state": {"method": "r²SCAN+rVV10", "program": "dft", "energy_above_hull_meV_per_atom": 21, "band_gap_eV": 4.54, "band_gap_with_spin_orbit_eV": 4.28, "magnetic_order": "none"}, "notes_on_the_results": {"notes": ["With 2% less and more volume (steps of 0.02 in ln V), and the shape and atoms relaxed, the pressure changes by +0.32 and −0.26 GPa, which is a bulk modulus of 14.4 GPa. Each 1% of volume changes a by 0.52%, b by 0.13% and c by 0.26%, and the angles too.", "The r²SCAN+rVV10 gap changes by −30 meV when squeezed and by +31 meV when stretched, so dE/d ln V is 1.52 eV and dE/dP is −105.9 meV per GPa.", "The least direct gap changes by −25 meV when squeezed and by +26 meV when stretched, so its dE/d ln V is 1.28 eV and its dE/dP is −88.9 meV per GPa.", "The remaining notes are on the crystal's structure and ground state.", "The crystal's relaxation began in space group P-1 with 6 atoms in the primitive cell, and ended within 0.03 Å of the higher symmetry of space group C2/m."]}, "run_times": {"this_property": ["r²SCAN+rVV10 relaxation in a fixed cell, 9 runs (6 atoms, 200 k-points): from 6 s (1 step) to 14 s (4 steps) on 16 vCPUs (Intel Xeon), summing to 93 s.", "r²SCAN+rVV10 single point with band energies, 3 runs (6 atoms): from 17 s (48 k-points, bands at 34 k-points) to 49 s (60 k-points, bands at 61 k-points) on 4 vCPUs (Intel Xeon), summing to 87 s.", "Together these used 31 vCPU-minutes."]}}